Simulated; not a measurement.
{"formula": "UTe4Br5", "space_group": "P-1", "property": "magnetic ordering temperature, exchange couplings and magnons", "method": {"name": "r²SCAN+rVV10 fit to collinear orders' energies, with a classical Monte Carlo", "program": "The DFT code and UppASD 6.0.2", "known_error": "Our tests had too few crystals with such spins to give its error."}, "notes": ["These values belong to the calculated collinear order, which may well not be the real one, and another order would have others.", "The couplings are from the energies of collinear orders, with the relaxed crystal held. 24 runs were made, in cells of up to 80 atoms. The k-meshes have 8 to 18 points.", "The Curie–Weiss temperature is much rougher than an ordering temperature, and can have the wrong sign where couplings compete.", "With the same couplings, quantum spins S would have mean-field and Curie–Weiss temperatures (S + 1)/S times as large as these classical ones.", "An element's sites are numbered as they come in the structure.", "The remaining notes are on the crystal's structure and ground state.", "A partly filled 5f shell has several states in r²SCAN, and a calculation can end in one that is up to 0.1 eV per atom above the lowest, with another gap and another ranking of the magnetic orders.", "The ground state's moments on uranium are the spins alone, without the orbital moments that spin–orbit coupling brings. The real moments on uranium, and their order, may be quite different, or they may vanish.", "r²SCAN puts the filled 5f levels of uranium too high and the empty ones too low, so the real gap may be much wider than r²SCAN's, as it was by 1.5 to 2 eV in our tests of three dioxides.", "With spin–orbit coupling a gap in r²SCAN+rVV10 is usually too narrow, so it needn't be nearer the real one than the gap without.", "r²SCAN+rVV10 can choose the wrong magnetic order, or give one to a crystal that really has none."], "caution": "The crystal's structure or ground state is in some doubt; see the notes after the results.", "values": {"neel_temperature_K": null}, "structure": {"cell": {"a": 9.045, "b": 12.022, "c": 13.679, "alpha": 81.3, "beta": 75.89, "gamma": 78.96}, "sites": [["U", "2i", 0.0787, 0.283, 0.2608], ["U", "2i", 0.3748, 0.8057, 0.8042], ["Te", "2i", 0.0037, 0.7907, 0.1358], ["Te", "2i", 0.0023, 0.8511, 0.3132], ["Te", "2i", 0.2308, 0.3549, 0.7993], ["Te", "2i", 0.2283, 0.6746, 0.3857], ["Te", "2i", 0.3421, 0.3222, 0.5903], ["Te", "2i", 0.3815, 0.6057, 0.1967], ["Te", "2i", 0.4099, 0.8349, 0.3922], ["Te", "2i", 0.4626, 0.217, 0.8801], ["Br", "2i", -0.0052, 0.4875, 0.3602], ["Br", "2i", 0.0333, 0.8588, 0.8503], ["Br", "2i", 0.0394, 0.1332, 0.4322], ["Br", "2i", 0.1275, 0.4205, 0.0852], ["Br", "2i", 0.2633, 0.6693, 0.6846], ["Br", "2i", 0.291, 0.937, 0.9702], ["Br", "2i", 0.3408, 0.1144, 0.182], ["Br", "2i", 0.3595, 0.9739, 0.6453], ["Br", "2i", 0.3563, 0.3222, 0.3249], ["Br", "2i", 0.3764, 0.617, 0.9381]], "relaxed_in": "r²SCAN+rVV10", "starting_structure": "a measured one from the Crystallography Open Database"}, "ground_state": {"method": "r²SCAN+rVV10", "program": "dft", "energy_above_hull_meV_per_atom": 0, "magnetic_order": "antiferromagnetic", "kind_of_order_is_decided_in_this_method": false}, "notes_on_the_results": {"notes": ["Because of the f moments of U, none of the figures below is given as a value.", "They are fitted to E = −Σ J e·e over pairs of unit vectors, so a positive J favours parallel spins. There are 14 couplings, out to 9.3 Å, which take in those of longer bonds. Of the couplings, 2 are too small to tell from none, and taken as none. The fit misses the energies by 0.01 meV per spin, where those energies span 2.0 meV per spin. The spins are U1 2.0 and U2 2.0 μB, by the orders' net moments. Spin–orbit coupling is left out, and the functional describes the f moments of U badly, so what follows may be far from the truth. One of the orders lies 0.06 meV per spin below the calculated order.", "The chief couplings in meV, each with the first atom's number of such neighbours and how their spins lie: U1–U2 +1.15 (1 at 4.74 Å, parallel), +0.57 (1 at 4.74 Å, parallel), −0.14 (1 at 8.49 Å, opposed), +0.03 (1 at 8.71 Å, opposed), +0.01 (1 at 9.29 Å, opposed); U1–U1 −0.05 (1 at 8.43 Å, opposed), +0.02 (1 at 8.66 Å, opposed), −0.33 (1 at 8.77 Å, opposed); U2–U2 +0.03 (1 at 8.56 Å, opposed), +0.02 (1 at 8.62 Å, opposed), −0.12 (1 at 8.69 Å, opposed), +0.04 (2 at 9.04 Å, parallel).", "All of one atom's couplings add up to: U1 +2.19, U2 +1.98 meV. In such a sum each counts as positive where it favours this order. In the model, parallel spins lie 0.32 meV per spin above this order, with the structure held.", "Cooled in UppASD, the model ends in another collinear order, 0.06 meV per spin below this order. That gain is 5.7% of the cooled state's energy. In that state the U2–U2 pairs at 8.56 Å that are opposed in this order have a mean cosine of +1.00, and the U1–U2 pairs at 8.71 Å that are opposed in this order have a mean cosine of +1.00.", "In a classical Monte Carlo (UppASD) the cooled state orders at 4.0 K, against 8.6 K in mean field. That state isn't the collinear order that was calculated. The Curie–Weiss temperature is +5.6 K for these classical spins.", "The remaining notes are on the crystal's structure and ground state.", "The magnetic order is undecided, since the lowest states are too close to rank with confidence.", "The gap depends on the order: in r²SCAN+rVV10 and on the same k-points, another state, with a net moment of 2.0 μB per formula unit, has a gap that is 0.05 eV narrower.", "The ground state's band edges weren't searched for again with spin–orbit coupling, so its gap with that may be too wide."]}, "run_times": {"this_property": ["r²SCAN+rVV10 single point, 24 runs (spin-polarised): from 64 s (40 atoms, 18 k-points) to 13 min (80 atoms, 12 k-points) on 16 vCPUs, summing to 78 min.", "UppASD, classical Heisenberg Monte Carlo temperature scan with the model's ground state (4 spins and 18 couplings per cell, supercells of some thousands of spins): 22 s on 16 vCPUs (Intel Xeon).", "Together these used 21 vCPU-hours."]}}